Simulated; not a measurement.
{"formula": "BaSiF6", "space_group": "R-3m", "property": "lattice thermal conductivity", "of": {"temperature_K": 300}, "method": {"name": "harmonic phonons by finite displacements in r²SCAN", "program": "Our DFT code for the forces and phonopy 4.13 for the interpolation, with our own scripts for the force constants and sums", "known_error": "In our tests of r²SCAN, 11 of 136 crystals with a measured structure had an imaginary mode, and in 7 crystals whose lowest mode was at 20i to 73i cm⁻¹, VASP's lay within 9 cm⁻¹ of it."}, "notes": ["The remaining notes are on the crystal's structure and ground state.", "The gap of a halide in r²SCAN is typically 25 to 35% too narrow, by our tests."], "caution": "Some of these results are doubtful; see the notes after them.", "structure": {"cell": {"a": 7.199, "c": 6.981}, "sites": [["Ba", "3a", 0, 0, 0], ["Si", "3b", 0, 0, 0.5], ["F", "18h", 0.1099, 0.8901, 0.643]], "relaxed_in": "r²SCAN", "starting_structure": "a measured one from the Crystallography Open Database"}, "values": {"conductivity_W_per_m_K": null}, "ground_state": {"method": "r²SCAN", "program": "our DFT code", "energy_above_hull_meV_per_atom": 0, "magnetic_order": "none"}, "notes_on_the_results": {"notes": ["No conductivity was calculated, since the Boltzmann equation needs every phonon to be real.", "There are imaginary modes at 1 of the 8 wavevectors that were calculated. The lowest calculated mode is 24i cm⁻¹ at Γ. It has 100% of its kinetic energy on F, and moves the atoms mostly perpendicular to c. F moves furthest. So the crystal would probably distort at 0 K, unless zero-point motion prevents it. Heat can make such a structure stable, which harmonic phonons can't show."]}, "run_times": {"this_property": ["Our DFT code, r²SCAN single point, 28 runs: from 9 s (8 atoms, 128 k-points) to 25 s (16 atoms, 64 k-points) on 4 vCPUs (AMD EPYC), summing to 9.1 min.", "Our DFT code, r²SCAN single point, 27 runs (32 atoms, 32 k-points): 11 to 17 s each on 16 vCPUs (AMD EPYC), summing to 5.9 min.", "Our DFT code, r²SCAN DFPT permittivity and Born charges with their ground state (8 atoms, 100 k-points, further k-points of its own for the field's response): 15 s on 4 vCPUs (AMD EPYC).", "phonopy, phonon spectrum and thermal properties from given force constants (8 atoms): 2 s on 4 vCPUs (Intel Xeon).", "phonopy, phonon density of states from given force constants (8 atoms): 2 s on 4 vCPUs (Intel Xeon).", "Together these used 2.2 vCPU-hours."]}}